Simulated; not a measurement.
{"formula": "C2H8MnN10", "space_group": "P2_1", "property": "effective masses", "method": {"name": "r²SCAN+rVV10 without spin–orbit coupling or phonons, as the bare bands' conductivity masses, averaged over each edge's carriers at 300 K", "program": "The DFT code and BoltzTraP2 26.3.1", "known_error": "We have no test on magnets or on bands as narrow as its holes', whose masses depend strongly on the functional, and whose real carriers often hop as small polarons."}, "notes": ["A carrier's mass is the harmonic mean over directions.", "The distance to the next band is the least at one k-point, among the states within 0.1 eV of the edge.", "The moments are held in their order, which a real crystal may have lost at 300 K. Another order, even of nearly the same energy, can halve or double a heavy mass.", "The remaining notes are on the crystal's structure and ground state.", "r²SCAN makes azides too stable beside N₂. So an azide can seem stable though the real one would release energy by giving off N₂.", "Without a U, the gap in r²SCAN+rVV10 of a compound with moments on an open d shell can be several times too narrow.", "r²SCAN+rVV10 can choose the wrong magnetic order, or give one to a crystal that really has none."], "caution": "The crystal's structure or ground state is in some doubt; see the notes after the results.", "values": {"electron_mass_mₑ": 2.7, "electron_masses_by_direction_mₑ": {"along b": 1.9, "at 16° from [10−1]": 2.9, "at 23° from the normal to the bc plane": 4.5}, "electron_density_of_states_mass_mₑ": 2.9, "effective_density_of_conduction_states_at_300_K_per_cm3": 1.2e+20, "distance_to_the_next_conduction_band_of_its_spin_eV": 0.01, "hole_mass_mₑ": 9.3, "hole_masses_by_direction_mₑ": {"at 5° from a": 5.8, "at 5° from the normal to the ab plane": 11, "along b": 16}, "hole_density_of_states_mass_mₑ": 10, "effective_density_of_valence_states_at_300_K_per_cm3": 8.1e+20, "distance_to_the_next_valence_band_of_its_spin_eV": 0.0}, "structure": {"cell": {"a": 6.088, "b": 9.895, "c": 6.912, "beta": 93.94}, "sites": [["Mn", "2a", 0.0899, 0.001, 0.2579], ["C", "2a", 0.3766, 0.4044, 0.273], ["C", "2a", 0.5002, 0.1338, 0.8166], ["N", "2a", 0.0268, 0.1224, 0.5105], ["N", "2a", 0.0261, 0.174, 0.0684], ["N", "2a", 0.059, 0.728, 0.4773], ["N", "2a", 0.0705, 0.7731, 0.9691], ["N", "2a", 0.1487, 0.832, 0.4635], ["N", "2a", 0.1669, 0.8736, 0.0121], ["N", "2a", 0.2495, 0.4352, 0.7818], ["N", "2a", 0.4058, 0.4915, 0.733], ["N", "2a", 0.4358, 0.9991, 0.739], ["N", "2a", 0.4382, 0.0495, 0.3146], ["H", "2a", 0.2495, 0.4527, 0.3527], ["H", "2a", 0.3123, 0.3817, 0.126], ["H", "2a", 0.3216, 0.9559, 0.8257], ["H", "2a", 0.359, 0.0113, 0.6036], ["H", "2a", 0.3523, 0.1927, 0.8342], ["H", "2a", 0.3981, 0.6839, 0.2852], ["H", "2a", 0.4072, 0.6204, 0.0447], ["H", "2a", 0.4356, 0.3124, 0.3458]], "relaxed_in": "r²SCAN+rVV10", "starting_structure": "a measured one from the Crystallography Open Database"}, "ground_state": {"method": "r²SCAN+rVV10", "program": "dft", "energy_above_hull_meV_per_atom": 297, "magnetic_order": "antiferromagnetic"}, "notes_on_the_results": {"notes": ["Two bands of one spin meet at the valence top, to within 5 meV.", "The magnetic cell is twice as large as the crystal's primitive cell. That folds the bands, so the next band can be the same one, brought from another wavevector.", "The remaining notes are on the crystal's structure and ground state.", "Its volume ends 7% smaller than in the measured structure from which it began."]}, "run_times": {"this_property": ["r²SCAN+rVV10 single point with band energies, 6 runs (84 atoms, 54 k-points, spin-polarised): from 86 s (bands at 1 k-point) to 8.3 min (bands at 320 k-points) on 16 vCPUs (AMD EPYC), summing to 29 min.", "BoltzTraP2, band interpolation and Boltzmann transport (84 atoms, 20 bands, 197 irreducible k-points): 5 s on 4 vCPUs (Intel Xeon).", "Together these used 7.9 vCPU-hours."]}}